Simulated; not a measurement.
{"formula": "PdH2Br6", "space_group": "C2/c", "property": "spin–orbit splittings at the band edges", "method": {"name": "r²SCAN with spin–orbit coupling", "program": "dft", "known_error": "In our tests on 11 semiconductors with no atom heavier than tellurium, r²SCAN's split-off energies were typically 5% under the measured ones (in Carrier and Wei, arXiv:cond-mat/0403409), while its gaps are usually too narrow, and its spin splittings have had only one test against measurement (Sakano et al., arXiv:1205.3005)."}, "notes": ["The bands, and so the gap, were made self-consistent with spin–orbit coupling, with no atom moved.", "The crystal has an inversion, which with time reversal keeps every level twofold, so no band's spins are split.", "Coordinates of k are in the reciprocal axes of the conventional cell."], "caution": "The crystal's structure or ground state is in some doubt; see the notes after the results.", "values": {"r²SCAN_gap_without_the_coupling_eV": 1.02, "r²SCAN_gap_with_the_coupling_eV": 0.97, "valence_top_at": "zone-boundary point k = (1, 0, 0)", "conduction_bottom_at": "zone-boundary point k = (1, 0, 0)", "valence_spin_splitting_meV": 0, "valence_spin_splitting_coefficient_α_eV_Å": 0, "conduction_spin_splitting_meV": 0, "conduction_spin_splitting_coefficient_α_eV_Å": 0}, "structure": {"cell": {"a": 15.157, "b": 5.931, "c": 11.278, "beta": 102.47}, "sites": [["Pd", "4e", 0, 0.1359, 0.25], ["H", "8f", 0.1772, 0.3811, 0.3523], ["Br", "8f", 0.0462, 0.1617, 0.4704], ["Br", "8f", 0.1588, 0.1279, 0.2346], ["Br", "8f", 0.1647, 0.5471, 0.4498]], "relaxed_in": "r²SCAN+rVV10", "starting_structure": "a calculated one from the Alexandria database"}, "ground_state": {"method": "r²SCAN+rVV10", "program": "dft", "energy_above_hull_meV_per_atom": 124, "magnetic_order": "none"}, "notes_on_the_results": {"notes": ["Without the coupling, neither edge is a threefold level that lies clear of the other bands, so no split-off energy is given.", "The remaining notes are on the crystal's structure and ground state.", "In our tests on compounds of Rh, Ir, Pd, Pt or Au with oxygen or a halogen, so narrow a gap in r²SCAN+rVV10 was typically 45 to 65% narrower than HSE06's, which may itself be too wide."]}, "run_times": {"this_property": ["r²SCAN single point (18 atoms, 24 k-points): 15 s on 4 vCPUs (Intel Xeon).", "r²SCAN single point (18 atoms, 100 k-points): 29 s on 16 vCPUs (Intel Xeon).", "r²SCAN single point with band energies (18 atoms, 24 k-points, bands at 63 k-points): 7 s on 16 vCPUs (AMD EPYC).", "r²SCAN single point with band energies (18 atoms, 24 k-points, bands at 14 k-points): 7 s on 4 vCPUs (AMD EPYC).", "r²SCAN+SOC single point with band energies (18 atoms, 24 k-points, with a search for the band edges over many further k-points): 16 s on 16 vCPUs (Intel Xeon).", "Together these used 15 vCPU-minutes."]}}